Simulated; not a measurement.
{"formula": "Fe6CoAl", "space_group": "P4/mmm", "property": "relaxed structure and formation energy", "method": {"name": "r²SCAN", "program": "dft", "known_error": "On magnetic metals in our tests, it missed measured formation enthalpies by 0.08 eV per atom and volumes by 2% on average. Its competing phases and elements may have used one too. Put on one zero, their energies agreed within 0.13 meV per atom in nine of ten, but about one magnetic run in fifty ended in another state."}, "notes": ["A learned potential took the relaxation's first steps, and DFT finished it. No distortion of lower symmetry was looked for, except any that an order of spins or orbitals brings, so the crystal may be unstable against one.", "The hull is built from a list of measured and predicted phases of these elements, in the same method. Most of those were relaxed by a learned potential and then loosely by DFT, which in a few left the potential's cell as it was.", "In our tests the cohesive energies of 22 transition metals missed by 0.4 eV per atom on average, and a compound carries its elements' errors in proportion.", "The states at the Fermi level are averaged over about 0.1 eV.", "A label such as Fe1 counts that element's sites, in the structure's order.", "The formation energy is relative to ferromagnetic bcc Fe, ferromagnetic fcc Co (lower in r²SCAN than its usual form) and fcc Al.", "Our list of phases has no other structure of this formula, so none was compared.", "r²SCAN puts the magnetic metals Cr, Fe and Co too low in energy beside many of their compounds, so one that has been made can seem unstable, most of all where that element is among its competing phases. In our tests, the formation energies of CoSb, Co₂P, Zr₂Co, HfCo₂, FeGe, FeSi and Cr₃Si lay about 0.1 to 0.2 eV per atom above measured ones, but those of Pt's alloys with Cr or Fe (CrPt₃, FePt, FePt₃ and Fe₃Pt) lay about as far below.", "r²SCAN can give a metal moments that are too large, or that the real one lacks, and can choose the wrong order."], "values": {"formation_energy_eV_per_atom": -0.138, "energy_above_hull_meV_per_atom": 23, "cohesive_energy_eV_per_atom": 4.68, "band_gap_eV": 0.0, "states_at_fermi_level_per_eV_per_atom": 0.39, "unenhanced_sommerfeld_coefficient_mJ_per_K2_per_mol_of_atoms": 0.92, "density_g_per_cm3": 7.37, "volume_Å3_per_atom": 11.85, "magnetic_order": "ferromagnetic", "kind_of_order_is_decided_in_this_method": true, "net_moment_μB_per_formula_unit": 17.47, "dimensions_of_bonding": 3, "is_polar": false, "nearest_neighbours_Å": {"Fe–Co": 2.45, "Fe–Fe": 2.45, "Fe–Al": 2.52}, "neighbours": {"Fe1": "8 Fe at 2.52 Å, 2 Co at 2.87 Å and 4 Al at 2.88 Å", "Fe2": "8 Fe at 2.45 Å, 2 Al at 2.87 Å and 4 Co at 2.88 Å", "Fe3": "9 Fe at 2.45 to 2.88 Å, 2 Co at 2.45 Å and 2 Al at 2.52 Å", "Co": "14 Fe (8 at 2.45, 2 at 2.87 and 4 at 2.88 Å)", "Al": "14 Fe (8 at 2.52, 2 at 2.87 and 4 at 2.88 Å)"}, "lowest_mixture_of_other_formulas": [{"formula": "Fe5Al", "space_group": "C2/m", "share_of_atoms": 0.625, "formation_energy_eV_per_atom": -0.138, "structure_is_by_analogy": true}, {"formula": "Fe5Co2", "space_group": "R-3m", "share_of_atoms": 0.292, "formation_energy_eV_per_atom": -0.146, "structure_is_from": "Alexandria"}, {"formula": "Co2FeAl", "space_group": "Fm-3m", "share_of_atoms": 0.083, "formation_energy_eV_per_atom": -0.393, "structure_is_from": "the Materials Project"}], "energy_above_that_mixture_meV_per_atom": 23}, "structure": {"cell": {"a": 4.067, "c": 5.734}, "sites": [["Fe", "1a", 0, 0, 0], ["Fe", "1d", 0.5, 0.5, 0.5], ["Fe", "4i", 0, 0.5, 0.2605], ["Co", "1b", 0, 0, 0.5], ["Al", "1c", 0.5, 0.5, 0]], "relaxed_in": "r²SCAN", "before_relaxation": {"source": "a calculated one from the Open Quantum Materials Database", "space_group": "P4/mmm", "cell": {"a": 4.004, "c": 5.79}, "sites": [["Fe", "1a", 0, 0, 0], ["Fe", "1d", 0.5, 0.5, 0.5], ["Fe", "4i", 0, 0.5, 0.2599], ["Co", "1b", 0, 0, 0.5], ["Al", "1c", 0.5, 0.5, 0]]}}, "notes_on_the_results": {"notes": ["The relaxed crystal is itself among the listed phases, one from OQMD."]}, "run_times": {"relaxation_and_ground_state": ["The learned potential PET-OMat, first guess at the structure, which DFT may not use (8 atoms): 9 s on 4 vCPUs (Intel Xeon).", "r²SCAN single point, 14 runs: from 5 s (8 atoms, 490 k-points, light settings) to 69 s (16 atoms, 245 k-points, spin-polarised, light settings) on 4 vCPUs, summing to 7.1 min.", "r²SCAN single point, 2 runs (8 atoms, 490 k-points, spin-polarised, light settings): 3 s each on one H100 GPU.", "r²SCAN single point, 2 runs (16 atoms, 250 k-points, spin-polarised, light settings): 16 s each on 16 vCPUs (AMD EPYC).", "r²SCAN relaxation, 6 runs (spin-polarised): from 19 s (8 atoms, 392 k-points, 8 steps) to 5.5 min (16 atoms, 200 k-points, 7 steps) on 4 vCPUs, summing to 12 min.", "r²SCAN single point, 4 runs (8 atoms, 490 k-points, spin-polarised, light settings): 25 s to 7.2 min each on 4 vCPUs, summing to 17 min.", "r²SCAN single point with band energies (8 atoms, 864 k-points, bands at 205 k-points, spin-polarised): 74 s on 4 vCPUs (Intel Xeon Platinum 8259CL).", "Together these used 2.6 vCPU-hours and 6 s of an H100."]}}